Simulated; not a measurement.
{"formula": "Na3AlAs2", "space_group": "Ibam", "property": "large polarons", "method": {"name": "r²SCAN, by Fröhlich's model and Feynman's solution of it, from the band masses, the Born charges and the vibrations at Γ", "program": "dft", "known_error": "In our tests on six simple semiconductors and halides, the electrons' coupling lay within 20% of the value that follows from measurements in five (listed by Devreese, arXiv:cond-mat/0004497) and was half of it in CuCl (whose measured phonon we took from memory), and holes, edges of d or f bands and compounds of Pb, Bi or Po weren't tested."}, "notes": ["Spin–orbit coupling is left out. Where an edge is made of the levels of As, other than s levels, it can change that carrier's mass severalfold, and the other values change with the mass.", "Masses are in electron masses, at the polar phonons' energy from each band edge, and α is the Fröhlich coupling. The model leaves out short-range forces, which can trap a carrier whatever its α.", "Here k is in the reciprocal vectors of the cell that is given.", "The remaining notes are on the crystal's structure and ground state.", "The gap in r²SCAN is typically 20 to 30% too narrow, by our tests."], "caution": "Some of these results are doubtful; see the notes after them.", "structure": {"cell": {"a": 6.903, "b": 13.597, "c": 6.158}, "sites": [["Na", "4a", 0, 0, 0.25], ["Na", "8j", 0.1899, 0.3114, 0], ["Al", "4b", 0.5, 0, 0.25], ["As", "8j", 0.2018, 0.6037, 0]], "relaxed_in": "r²SCAN", "starting_structure": "a calculated one from the Materials Project"}, "values": {"electron_frohlich_coupling": 0.936, "electron_polaron_binding_meV": 20, "electron_polaron_mass_m_e": 0.21, "hole_frohlich_coupling": null, "hole_polaron_binding_meV": null, "hole_polaron_mass_m_e": null, "mean_longitudinal_polar_phonon_meV": 21}, "ground_state": {"method": "r²SCAN", "program": "dft", "energy_above_hull_meV_per_atom": 0, "magnetic_order": "none"}, "notes_on_the_results": {"notes": ["ε∞ is 6.42 and ε₀ is 15.1, and 1/ε∞ − 1/ε₀, as a mean over directions, is 0.0853. The longitudinal polar modes that screen most lie between 10 and 41 meV. One mean stands for them only roughly.", "Electrons, at Γ: the conductivity mass is 0.17, and α uses ⟨√m⟩² = 0.18. Summed over the polar modes, α is 0.94, and with a mean phonon of 21 meV the length √(ħ/2mω) is 31.9 Å. The polaron is bound by 20.2 meV, and its mass is 0.21.", "Holes, at a point near k = (0, 0, 0.5): the conductivity mass is 0.84, and α uses ⟨√m⟩² = 1.1. Summed over the polar modes, α is 2.27, and with a mean phonon of 21 meV the length √(ħ/2mω) is 12.9 Å. The polaron is bound by 49.8 meV, and its mass is 1.7. With the band's anisotropy, the coupling is taken to add to the polaron's mass as α = 3.20 would in a round band. By direction and band, the masses run from about 0.40 to 5.4 or more, so one mass stands for them only roughly. None of these numbers for the holes counts as a value, since in r²SCAN another valley at a point near k = (0.56, 0, 0), or a flat stretch of the band, lies within 0.05 eV of their edge, and the model leaves that out."]}, "run_times": {"this_property": ["r²SCAN DFPT Γ-point phonons, permittivity and Born charges with their ground state (12 atoms, 48 k-points, 192-point k-mesh for the density and further k-points of its own for the field's response): 41 s on 16 vCPUs (AMD EPYC).", "r²SCAN DFPT Γ-point phonons with their ground state (12 atoms, 240 k-points): 5 s on one H100 GPU.", "r²SCAN single point with band energies, 4 runs (12 atoms, 32 k-points): from 6 s (bands at 7 k-points) to 13 s (bands at 14 k-points) on 4 vCPUs, summing to 35 s.", "r²SCAN single point with band energies (12 atoms, 32 k-points, bands at 105 k-points): 7 s on 16 vCPUs (AMD EPYC).", "Together these used 15 vCPU-minutes and 5 s of an H100."]}}